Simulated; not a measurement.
{"series": "the step X• + H₂ → X–H + H (X is the site's own atom), at the dangling bonds in a stack of GeO₂ on Ge(111)", "what_changes": "the site", "about": "These values are gathered from the members' own records, and the series may have further members that aren't given here. A pair of members is compared in the methods that have both. The methods disagree on it if two put it in opposite orders, each by more than any stated margin, and it's otherwise too close to tell if one is within that margin. Signs are counted likewise. A percentage is null where the mean size is within the margin. Agreement between methods doesn't show that they're right.", "quantities": [{"quantity": "the barrier from the start, in eV", "methods_and_checks": ["Plane-wave PAW DFT, with waves that fade out about a cutoff of 510 eV and end at 561, the one k-point (¼, ¼, ¼) and 0.01 eV of Gaussian smearing. A learned potential proposed each route, and r²SCAN and HSE06 each relaxed its ends and its elastic band, unless a member's note says otherwise. The other hybrids are single points on HSE06's path, and the other functionals on r²SCAN's. Each member has its own lowest route, so the partner atoms can differ, as well as what the series changes. A route has a start and an end. Each is this route's own local minimum, with the reactants or the products side by side, and their lowest form can lie well under it. A site alone was relaxed once from the clean stack's structure, with no search for lower forms. Against 10 measured activation energies of H₂'s reaction with dangling bonds and of the H's loss, with zero-point terms, HSE06 was 0.35 eV off on average (16% of their size). That missed our marks, but beat predicting no change between like cases. The others' mean misses were: HISS 0.36 eV (17%), r²SCAN 0.39 eV (18%). At the Si and Ge of a channel, its barriers counted from H₂ in the gas were on average 0.33 eV too low (21%), and its energies to free an H atom 0.48 eV too high (18%). Some of the measured barriers count from H₂ dissolved in the oxide, which could move that first error by 0.1 eV (6%) either way. Those are all in Si, SiGe, SiC or SiO₂, and no other material's, passivant's or step's energy was checked."], "members": [{"member": "a dangling bond on Ge, backed by three Ge, at H91, 1.0 Å into the Ge from interface 1, Ge(111) under GeO₂", "note": "In HSE06 and r²SCAN the H that is given off ends bonded to Ge86, and not as a free atom. In HSE06 and r²SCAN an atom over 5 Å away moves by over 0.4 Å between the ends, so the energies may include a change in the stack itself. In r²SCAN another route's start, with the reactants placed otherwise, lies 0.26 eV under this one's, so the barrier from there is that much higher.", "HSE06": 1.03, "HISS": 1.22, "LC-ωPBE": 1.37, "r²SCAN": 0.96, "r²SCAN+rVV10": 0.95, "RPBE": 0.89}, {"member": "a dangling bond on Ge, backed by three Ge, at H92, 0.9 Å into the Ge from interface 2, Ge(111) under GeO₂", "note": "In HSE06 and r²SCAN the H that is given off ends bonded to Ge3, and not as a free atom.", "HSE06": 1.42, "HISS": 1.39, "LC-ωPBE": 1.27, "r²SCAN": 1.39, "r²SCAN+rVV10": 1.37, "RPBE": 1.59}, {"member": "a dangling bond on Ge, backed by three O, at H94, 5.9 Å into the amorphous GeO₂ from interface 2, Ge(111) under GeO₂", "HSE06": 1.1, "HISS": 1.01, "LC-ωPBE": 1.01, "r²SCAN": 1.07, "r²SCAN+rVV10": 1.05, "RPBE": 1.42}], "agreement": {"margin": 0.05, "all methods": {"on_each_member's_sign": {"agree": 3, "disagree": 0}, "on_each_pair's_order": {"agree": 1, "disagree": 2}}, "HISS against HSE06": {"on_each_member's_sign": {"agree": 3, "disagree": 0}, "on_each_pair's_order": {"agree": 2, "disagree": 1}, "mean_difference": 0.0233, "mean_absolute_difference_as_percent_of_the_mean_size": 8.7, "mean_absolute_difference_in_changes_between_members_as_percent_of_their_mean_size": 71.8}, "LC-ωPBE against HSE06": {"on_each_member's_sign": {"agree": 3, "disagree": 0}, "on_each_pair's_order": {"agree": 1, "disagree": 2}, "mean_difference": 0.0333, "mean_absolute_difference_as_percent_of_the_mean_size": 16.3, "mean_absolute_difference_in_changes_between_members_as_percent_of_their_mean_size": 125.6}, "r²SCAN against HSE06": {"on_each_member's_sign": {"agree": 3, "disagree": 0}, "on_each_pair's_order": {"agree": 3, "disagree": 0}, "mean_difference": -0.0433, "mean_absolute_difference_as_percent_of_the_mean_size": 3.7, "mean_absolute_difference_in_changes_between_members_as_percent_of_their_mean_size": 10.3}, "r²SCAN+rVV10 against HSE06": {"on_each_member's_sign": {"agree": 3, "disagree": 0}, "on_each_pair's_order": {"agree": 3, "disagree": 0}, "mean_difference": -0.06, "mean_absolute_difference_as_percent_of_the_mean_size": 5.1, "mean_absolute_difference_in_changes_between_members_as_percent_of_their_mean_size": 7.7}, "RPBE against HSE06": {"on_each_member's_sign": {"agree": 3, "disagree": 0}, "on_each_pair's_order": {"agree": 3, "disagree": 0}, "mean_difference": 0.117, "mean_absolute_difference_as_percent_of_the_mean_size": 17.7, "mean_absolute_difference_in_changes_between_members_as_percent_of_their_mean_size": 117.9}}}, {"quantity": "the reverse barrier, in eV", "methods_and_checks": ["Plane-wave PAW DFT, with waves that fade out about a cutoff of 510 eV and end at 561, the one k-point (¼, ¼, ¼) and 0.01 eV of Gaussian smearing. A learned potential proposed each route, and r²SCAN and HSE06 each relaxed its ends and its elastic band, unless a member's note says otherwise. The other hybrids are single points on HSE06's path, and the other functionals on r²SCAN's. Each member has its own lowest route, so the partner atoms can differ, as well as what the series changes. A route has a start and an end. Each is this route's own local minimum, with the reactants or the products side by side, and their lowest form can lie well under it. A site alone was relaxed once from the clean stack's structure, with no search for lower forms. Against 10 measured activation energies of H₂'s reaction with dangling bonds and of the H's loss, with zero-point terms, HSE06 was 0.35 eV off on average (16% of their size). That missed our marks, but beat predicting no change between like cases. The others' mean misses were: HISS 0.36 eV (17%), r²SCAN 0.39 eV (18%). At the Si and Ge of a channel, its barriers counted from H₂ in the gas were on average 0.33 eV too low (21%), and its energies to free an H atom 0.48 eV too high (18%). Some of the measured barriers count from H₂ dissolved in the oxide, which could move that first error by 0.1 eV (6%) either way. Those are all in Si, SiGe, SiC or SiO₂, and no other material's, passivant's or step's energy was checked."], "members": [{"member": "a dangling bond on Ge, backed by three Ge, at H91, 1.0 Å into the Ge from interface 1, Ge(111) under GeO₂", "note": "In HSE06 and r²SCAN the H that is given off ends bonded to Ge86, and not as a free atom. In HSE06 and r²SCAN an atom over 5 Å away moves by over 0.4 Å between the ends, so the energies may include a change in the stack itself. In r²SCAN another route's start, with the reactants placed otherwise, lies 0.26 eV under this one's, so the barrier from there is that much higher.", "HSE06": 0.96, "HISS": 1.19, "LC-ωPBE": 1.62, "r²SCAN": 0.87, "r²SCAN+rVV10": 0.83, "RPBE": 0.73}, {"member": "a dangling bond on Ge, backed by three Ge, at H92, 0.9 Å into the Ge from interface 2, Ge(111) under GeO₂", "note": "In HSE06 and r²SCAN the H that is given off ends bonded to Ge3, and not as a free atom.", "HSE06": 0.79, "HISS": 0.77, "LC-ωPBE": 0.8, "r²SCAN": 0.77, "r²SCAN+rVV10": 0.76, "RPBE": 0.86}, {"member": "a dangling bond on Ge, backed by three O, at H94, 5.9 Å into the amorphous GeO₂ from interface 2, Ge(111) under GeO₂", "HSE06": 0.11, "HISS": 0.17, "LC-ωPBE": 0.19, "r²SCAN": 0.06, "r²SCAN+rVV10": 0.07, "RPBE": 0.03}], "agreement": {"margin": 0.05, "all methods": {"on_each_member's_sign": {"agree": 2, "disagree": 0, "too_close_to_tell": 1}, "on_each_pair's_order": {"agree": 2, "disagree": 1}}, "HISS against HSE06": {"on_each_member's_sign": {"agree": 3, "disagree": 0}, "on_each_pair's_order": {"agree": 3, "disagree": 0}, "mean_difference": 0.09, "mean_absolute_difference_as_percent_of_the_mean_size": 16.7, "mean_absolute_difference_in_changes_between_members_as_percent_of_their_mean_size": 29.4}, "LC-ωPBE against HSE06": {"on_each_member's_sign": {"agree": 3, "disagree": 0}, "on_each_pair's_order": {"agree": 3, "disagree": 0}, "mean_difference": 0.25, "mean_absolute_difference_as_percent_of_the_mean_size": 40.3, "mean_absolute_difference_in_changes_between_members_as_percent_of_their_mean_size": 76.5}, "r²SCAN against HSE06": {"on_each_member's_sign": {"agree": 3, "disagree": 0}, "on_each_pair's_order": {"agree": 3, "disagree": 0}, "mean_difference": -0.0533, "mean_absolute_difference_as_percent_of_the_mean_size": 8.6, "mean_absolute_difference_in_changes_between_members_as_percent_of_their_mean_size": 8.2}, "r²SCAN+rVV10 against HSE06": {"on_each_member's_sign": {"agree": 3, "disagree": 0}, "on_each_pair's_order": {"agree": 3, "disagree": 0}, "mean_difference": -0.0667, "mean_absolute_difference_as_percent_of_the_mean_size": 10.8, "mean_absolute_difference_in_changes_between_members_as_percent_of_their_mean_size": 11.8}, "RPBE against HSE06": {"on_each_member's_sign": {"agree": 2, "disagree": 0, "too_close_to_tell": 1}, "on_each_pair's_order": {"agree": 2, "disagree": 1}, "mean_difference": -0.08, "mean_absolute_difference_as_percent_of_the_mean_size": 20.4, "mean_absolute_difference_in_changes_between_members_as_percent_of_their_mean_size": 35.3}}}, {"quantity": "the reaction energy, in eV", "methods_and_checks": ["Plane-wave PAW DFT, with waves that fade out about a cutoff of 510 eV and end at 561, the one k-point (¼, ¼, ¼) and 0.01 eV of Gaussian smearing. A learned potential proposed each route, and r²SCAN and HSE06 each relaxed its ends and its elastic band, unless a member's note says otherwise. The other hybrids are single points on HSE06's path, and the other functionals on r²SCAN's. Each member has its own lowest route, so the partner atoms can differ, as well as what the series changes. A route has a start and an end. Each is this route's own local minimum, with the reactants or the products side by side, and their lowest form can lie well under it. A site alone was relaxed once from the clean stack's structure, with no search for lower forms. Against 10 measured activation energies of H₂'s reaction with dangling bonds and of the H's loss, with zero-point terms, HSE06 was 0.35 eV off on average (16% of their size). That missed our marks, but beat predicting no change between like cases. The others' mean misses were: HISS 0.36 eV (17%), r²SCAN 0.39 eV (18%). At the Si and Ge of a channel, its barriers counted from H₂ in the gas were on average 0.33 eV too low (21%), and its energies to free an H atom 0.48 eV too high (18%). Some of the measured barriers count from H₂ dissolved in the oxide, which could move that first error by 0.1 eV (6%) either way. Those are all in Si, SiGe, SiC or SiO₂, and no other material's, passivant's or step's energy was checked."], "members": [{"member": "a dangling bond on Ge, backed by three Ge, at H91, 1.0 Å into the Ge from interface 1, Ge(111) under GeO₂", "note": "In HSE06 and r²SCAN the H that is given off ends bonded to Ge86, and not as a free atom. In HSE06 and r²SCAN an atom over 5 Å away moves by over 0.4 Å between the ends, so the energies may include a change in the stack itself. In r²SCAN another route's start, with the reactants placed otherwise, lies 0.26 eV under this one's, so the barrier from there is that much higher.", "HSE06": 0.07, "HISS": 0.03, "LC-ωPBE": -0.25, "r²SCAN": 0.09, "r²SCAN+rVV10": 0.12, "RPBE": 0.16}, {"member": "a dangling bond on Ge, backed by three Ge, at H92, 0.9 Å into the Ge from interface 2, Ge(111) under GeO₂", "note": "In HSE06 and r²SCAN the H that is given off ends bonded to Ge3, and not as a free atom.", "HSE06": 0.63, "HISS": 0.62, "LC-ωPBE": 0.47, "r²SCAN": 0.61, "r²SCAN+rVV10": 0.61, "RPBE": 0.73}, {"member": "a dangling bond on Ge, backed by three O, at H94, 5.9 Å into the amorphous GeO₂ from interface 2, Ge(111) under GeO₂", "HSE06": 0.99, "HISS": 0.85, "LC-ωPBE": 0.83, "r²SCAN": 1.0, "r²SCAN+rVV10": 0.98, "RPBE": 1.38}], "agreement": {"margin": 0.05, "all methods": {"on_each_member's_sign": {"agree": 2, "disagree": 1}, "on_each_pair's_order": {"agree": 3, "disagree": 0}}, "HISS against HSE06": {"on_each_member's_sign": {"agree": 2, "disagree": 0, "too_close_to_tell": 1}, "on_each_pair's_order": {"agree": 3, "disagree": 0}, "mean_difference": -0.0633, "mean_absolute_difference_as_percent_of_the_mean_size": 11.2, "mean_absolute_difference_in_changes_between_members_as_percent_of_their_mean_size": 14.1}, "LC-ωPBE against HSE06": {"on_each_member's_sign": {"agree": 2, "disagree": 1}, "on_each_pair's_order": {"agree": 3, "disagree": 0}, "mean_difference": -0.213, "mean_absolute_difference_as_percent_of_the_mean_size": 37.9, "mean_absolute_difference_in_changes_between_members_as_percent_of_their_mean_size": 17.4}, "r²SCAN against HSE06": {"on_each_member's_sign": {"agree": 3, "disagree": 0}, "on_each_pair's_order": {"agree": 3, "disagree": 0}, "mean_difference": 0.00333, "mean_absolute_difference_as_percent_of_the_mean_size": 3.0, "mean_absolute_difference_in_changes_between_members_as_percent_of_their_mean_size": 4.3}, "r²SCAN+rVV10 against HSE06": {"on_each_member's_sign": {"agree": 3, "disagree": 0}, "on_each_pair's_order": {"agree": 3, "disagree": 0}, "mean_difference": 0.00667, "mean_absolute_difference_as_percent_of_the_mean_size": 4.7, "mean_absolute_difference_in_changes_between_members_as_percent_of_their_mean_size": 7.6}, "RPBE against HSE06": {"on_each_member's_sign": {"agree": 3, "disagree": 0}, "on_each_pair's_order": {"agree": 3, "disagree": 0}, "mean_difference": 0.193, "mean_absolute_difference_as_percent_of_the_mean_size": 34.3, "mean_absolute_difference_in_changes_between_members_as_percent_of_their_mean_size": 32.6}}}, {"quantity": "the top's height over the separated reactants, with the site neutral, any molecule in the gas and any carrier at the band edge of Ge, in eV", "methods_and_checks": ["Plane-wave PAW DFT, with waves that fade out about a cutoff of 510 eV and end at 561, the one k-point (¼, ¼, ¼) and 0.01 eV of Gaussian smearing. A learned potential proposed each route, and r²SCAN and HSE06 each relaxed its ends and its elastic band, unless a member's note says otherwise. The other hybrids are single points on HSE06's path, and the other functionals on r²SCAN's. Each member has its own lowest route, so the partner atoms can differ, as well as what the series changes. A route has a start and an end. Each is this route's own local minimum, with the reactants or the products side by side, and their lowest form can lie well under it. A site alone was relaxed once from the clean stack's structure, with no search for lower forms. Against 10 measured activation energies of H₂'s reaction with dangling bonds and of the H's loss, with zero-point terms, HSE06 was 0.35 eV off on average (16% of their size). That missed our marks, but beat predicting no change between like cases. The others' mean misses were: HISS 0.36 eV (17%), r²SCAN 0.39 eV (18%). At the Si and Ge of a channel, its barriers counted from H₂ in the gas were on average 0.33 eV too low (21%), and its energies to free an H atom 0.48 eV too high (18%). Some of the measured barriers count from H₂ dissolved in the oxide, which could move that first error by 0.1 eV (6%) either way. Those are all in Si, SiGe, SiC or SiO₂, and no other material's, passivant's or step's energy was checked."], "members": [{"member": "a dangling bond on Ge, backed by three Ge, at H91, 1.0 Å into the Ge from interface 1, Ge(111) under GeO₂", "note": "In HSE06 and r²SCAN the H that is given off ends bonded to Ge86, and not as a free atom. In HSE06 and r²SCAN an atom over 5 Å away moves by over 0.4 Å between the ends, so the energies may include a change in the stack itself. In r²SCAN another route's start, with the reactants placed otherwise, lies 0.26 eV under this one's, so the barrier from there is that much higher.", "HSE06": 1.48, "HISS": 1.63, "LC-ωPBE": 1.82, "r²SCAN": 1.38, "r²SCAN+rVV10": 1.29, "RPBE": 1.61}, {"member": "a dangling bond on Ge, backed by three Ge, at H92, 0.9 Å into the Ge from interface 2, Ge(111) under GeO₂", "note": "In HSE06 and r²SCAN the H that is given off ends bonded to Ge3, and not as a free atom.", "HSE06": 1.56, "HISS": 1.5, "LC-ωPBE": 1.41, "r²SCAN": 1.46, "r²SCAN+rVV10": 1.35, "RPBE": 1.93}, {"member": "a dangling bond on Ge, backed by three O, at H94, 5.9 Å into the amorphous GeO₂ from interface 2, Ge(111) under GeO₂", "HSE06": 1.1, "HISS": 1.0, "LC-ωPBE": 1.03, "r²SCAN": 1.04, "r²SCAN+rVV10": 0.94, "RPBE": 1.51}], "agreement": {"margin": 0.05, "all methods": {"on_each_member's_sign": {"agree": 3, "disagree": 0}, "on_each_pair's_order": {"agree": 2, "disagree": 1}}, "HISS against HSE06": {"on_each_member's_sign": {"agree": 3, "disagree": 0}, "on_each_pair's_order": {"agree": 2, "disagree": 1}, "mean_difference": -0.00333, "mean_absolute_difference_as_percent_of_the_mean_size": 7.5, "mean_absolute_difference_in_changes_between_members_as_percent_of_their_mean_size": 54.3}, "LC-ωPBE against HSE06": {"on_each_member's_sign": {"agree": 3, "disagree": 0}, "on_each_pair's_order": {"agree": 2, "disagree": 1}, "mean_difference": 0.04, "mean_absolute_difference_as_percent_of_the_mean_size": 13.5, "mean_absolute_difference_in_changes_between_members_as_percent_of_their_mean_size": 106.5}, "r²SCAN against HSE06": {"on_each_member's_sign": {"agree": 3, "disagree": 0}, "on_each_pair's_order": {"agree": 3, "disagree": 0}, "mean_difference": -0.0867, "mean_absolute_difference_as_percent_of_the_mean_size": 6.3, "mean_absolute_difference_in_changes_between_members_as_percent_of_their_mean_size": 8.7}, "r²SCAN+rVV10 against HSE06": {"on_each_member's_sign": {"agree": 3, "disagree": 0}, "on_each_pair's_order": {"agree": 3, "disagree": 0}, "mean_difference": -0.187, "mean_absolute_difference_as_percent_of_the_mean_size": 13.5, "mean_absolute_difference_in_changes_between_members_as_percent_of_their_mean_size": 10.9}, "RPBE against HSE06": {"on_each_member's_sign": {"agree": 3, "disagree": 0}, "on_each_pair's_order": {"agree": 3, "disagree": 0}, "mean_difference": 0.303, "mean_absolute_difference_as_percent_of_the_mean_size": 22.0, "mean_absolute_difference_in_changes_between_members_as_percent_of_their_mean_size": 60.9}}}, {"quantity": "the reaction energy between the separated reactants and products, in eV", "methods_and_checks": ["Plane-wave PAW DFT, with waves that fade out about a cutoff of 510 eV and end at 561, the one k-point (¼, ¼, ¼) and 0.01 eV of Gaussian smearing. A learned potential proposed each route, and r²SCAN and HSE06 each relaxed its ends and its elastic band, unless a member's note says otherwise. The other hybrids are single points on HSE06's path, and the other functionals on r²SCAN's. Each member has its own lowest route, so the partner atoms can differ, as well as what the series changes. A route has a start and an end. Each is this route's own local minimum, with the reactants or the products side by side, and their lowest form can lie well under it. A site alone was relaxed once from the clean stack's structure, with no search for lower forms. Against 10 measured activation energies of H₂'s reaction with dangling bonds and of the H's loss, with zero-point terms, HSE06 was 0.35 eV off on average (16% of their size). That missed our marks, but beat predicting no change between like cases. The others' mean misses were: HISS 0.36 eV (17%), r²SCAN 0.39 eV (18%). At the Si and Ge of a channel, its barriers counted from H₂ in the gas were on average 0.33 eV too low (21%), and its energies to free an H atom 0.48 eV too high (18%). Some of the measured barriers count from H₂ dissolved in the oxide, which could move that first error by 0.1 eV (6%) either way. Those are all in Si, SiGe, SiC or SiO₂, and no other material's, passivant's or step's energy was checked."], "members": [{"member": "a dangling bond on Ge, backed by three Ge, at H91, 1.0 Å into the Ge from interface 1, Ge(111) under GeO₂", "note": "In HSE06 and r²SCAN the H that is given off ends bonded to Ge86, and not as a free atom. In HSE06 and r²SCAN an atom over 5 Å away moves by over 0.4 Å between the ends, so the energies may include a change in the stack itself. In r²SCAN another route's start, with the reactants placed otherwise, lies 0.26 eV under this one's, so the barrier from there is that much higher.", "HSE06": 1.48, "HISS": 1.37, "LC-ωPBE": 1.24, "r²SCAN": 1.59, "r²SCAN+rVV10": 1.56, "RPBE": 1.81}, {"member": "a dangling bond on Ge, backed by three Ge, at H92, 0.9 Å into the Ge from interface 2, Ge(111) under GeO₂", "note": "In HSE06 and r²SCAN the H that is given off ends bonded to Ge3, and not as a free atom.", "HSE06": 1.44, "HISS": 1.34, "LC-ωPBE": 1.21, "r²SCAN": 1.54, "r²SCAN+rVV10": 1.51, "RPBE": 1.72}, {"member": "a dangling bond on Ge, backed by three O, at H94, 5.9 Å into the amorphous GeO₂ from interface 2, Ge(111) under GeO₂", "HSE06": 0.91, "HISS": 0.77, "LC-ωPBE": 0.77, "r²SCAN": 1.05, "r²SCAN+rVV10": 1.02, "RPBE": 1.27}], "agreement": {"margin": 0.05, "all methods": {"on_each_member's_sign": {"agree": 3, "disagree": 0}, "on_each_pair's_order": {"agree": 2, "disagree": 0, "too_close_to_tell": 1}}, "HISS against HSE06": {"on_each_member's_sign": {"agree": 3, "disagree": 0}, "on_each_pair's_order": {"agree": 2, "disagree": 0, "too_close_to_tell": 1}, "mean_difference": -0.117, "mean_absolute_difference_as_percent_of_the_mean_size": 9.1, "mean_absolute_difference_in_changes_between_members_as_percent_of_their_mean_size": 7.0}, "LC-ωPBE against HSE06": {"on_each_member's_sign": {"agree": 3, "disagree": 0}, "on_each_pair's_order": {"agree": 2, "disagree": 0, "too_close_to_tell": 1}, "mean_difference": -0.203, "mean_absolute_difference_as_percent_of_the_mean_size": 15.9, "mean_absolute_difference_in_changes_between_members_as_percent_of_their_mean_size": 17.5}, "r²SCAN against HSE06": {"on_each_member's_sign": {"agree": 3, "disagree": 0}, "on_each_pair's_order": {"agree": 2, "disagree": 0, "too_close_to_tell": 1}, "mean_difference": 0.117, "mean_absolute_difference_as_percent_of_the_mean_size": 9.1, "mean_absolute_difference_in_changes_between_members_as_percent_of_their_mean_size": 7.0}, "r²SCAN+rVV10 against HSE06": {"on_each_member's_sign": {"agree": 3, "disagree": 0}, "on_each_pair's_order": {"agree": 2, "disagree": 0, "too_close_to_tell": 1}, "mean_difference": 0.0867, "mean_absolute_difference_as_percent_of_the_mean_size": 6.8, "mean_absolute_difference_in_changes_between_members_as_percent_of_their_mean_size": 7.0}, "RPBE against HSE06": {"on_each_member's_sign": {"agree": 3, "disagree": 0}, "on_each_pair's_order": {"agree": 2, "disagree": 0, "too_close_to_tell": 1}, "mean_difference": 0.323, "mean_absolute_difference_as_percent_of_the_mean_size": 25.3, "mean_absolute_difference_in_changes_between_members_as_percent_of_their_mean_size": 14.0}}}]}